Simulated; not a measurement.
{"formula": "Ca3Cu3(AsO4)4", "space_group": "P2_1/c", "property": "band gap and magnetic moments under pressure", "method": {"name": "r²SCAN, from cells of slightly less and more volume with the shape and atoms relaxed, at 0 K", "program": "dft", "known_error": "In our tests of r²SCAN on nine mostly stiff crystals without moments, the gap's dE/d ln V was on average 1.0 eV from the measured one and its dE/dP 7 meV per GPa, though a soft crystal's error per GPa can be many times that, and those tests say nothing of a magnet's slopes."}, "notes": ["The remaining notes are on the crystal's structure and ground state.", "r²SCAN can choose the wrong magnetic order, or give one to a crystal that really has none."], "caution": "Some of these results are doubtful; see the notes after them.", "values": {"gap_slope_with_pressure_meV_per_GPa": 5.9, "gap_slope_with_log_volume_eV": -0.37, "least_direct_gap_slope_with_log_volume_eV": -0.5, "log_moment_slope_with_log_volume": 0.08, "hydrostatic_bulk_modulus_GPa": 61.6}, "structure": {"cell": {"a": 9.106, "b": 5.042, "c": 16.767, "beta": 116.9}, "sites": [["Ca", "2a", 0, 0, 0], ["Ca", "4e", 0.3055, 0.0342, 0.2679], ["Cu", "2d", 0.5, 0, 0.5], ["Cu", "4e", 0.2081, 0.528, 0.3809], ["As", "4e", 0.0398, 0.514, 0.1595], ["As", "4e", 0.4357, 0.5105, 0.5939], ["O", "4e", 0.0353, 0.6535, 0.6438], ["O", "4e", 0.106, 0.1518, 0.5965], ["O", "4e", 0.1452, 0.5884, 0.8501], ["O", "4e", 0.1911, 0.0453, 0.766], ["O", "4e", 0.2529, 0.5685, 0.5043], ["O", "4e", 0.4192, 0.1974, 0.9216], ["O", "4e", 0.4384, 0.6188, 0.6878], ["O", "4e", 0.4994, 0.1906, 0.6009]], "relaxed_in": "r²SCAN", "starting_structure": "a measured one from the Crystallography Open Database"}, "ground_state": {"method": "r²SCAN", "program": "dft", "energy_above_hull_meV_per_atom": 7, "band_gap_eV": 1.53, "magnetic_order": "ferrimagnetic", "kind_of_order_is_decided_in_this_method": false}, "notes_on_the_results": {"notes": ["With 2% less and more volume (steps of 0.02 in ln V), and the shape and atoms relaxed, in the same magnetic order, the pressure changes by +1.28 and −1.18 GPa, which is a bulk modulus of 61.6 GPa. Each 1% of volume changes a by 0.41%, b by 0.46% and c by 0.22%, and the angles too.", "The r²SCAN gap changes by +8 meV when squeezed and by −7 meV when stretched, so dE/d ln V is −0.37 eV and dE/dP is 5.9 meV per GPa.", "The least direct gap changes by +10 meV when squeezed and by −10 meV when stretched, so its dE/d ln V is −0.50 eV and its dE/dP is 8.1 meV per GPa.", "The integral of the spin density's size, which is 0.12 μB per atom, changes by −0.16% when squeezed and by +0.15% when stretched, so d ln m/d ln V is 0.08. The net moment doesn't change.", "A slope of under 1 eV in the volume is within the method's error, so even its sign is unsure.", "The remaining notes are on the crystal's structure and ground state.", "The magnetic order is undecided, since the lowest states are too close to rank with confidence.", "Without a U, the gap in r²SCAN of a compound with moments on an open d shell can be several times too narrow."]}, "run_times": {"this_property": ["r²SCAN relaxation in a fixed cell, 9 runs (52 atoms, 60 k-points, spin-polarised): from 70 s (2 steps) to 3.0 min (6 steps) on 16 vCPUs (AMD EPYC), summing to 19 min.", "r²SCAN single point with band energies, 3 runs (52 atoms, 60 k-points, bands at 45 k-points, spin-polarised): 85 s to 2.1 min each on 16 vCPUs (AMD EPYC), summing to 5.0 min.", "Together these used 6.4 vCPU-hours."]}}